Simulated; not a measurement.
{"formula": "RbNaTcBr6", "space_group": "P-31c", "property": "magnetic ground state among collinear orders", "method": {"name": "r²SCAN+rVV10", "program": "dft", "known_error": "On insulators without a U in our tests, it told rightly whether a magnet has a net moment or is an antiferromagnet in 124 of 135, missed measured ordered moments by 0.4 μB on average, and gave an order to 9 of 22 that really have none. Its competing phases and elements may have used any of our builds. Put on one zero, their energies agreed within 0.13 meV per atom in nine of ten, but about one magnetic run in fifty ended in another state."}, "notes": ["The moments are spins alone, and a site's is that within a sphere whose radius is about 0.4 of its atom's shortest bond. That holds only a third to three quarters of a 4d or 5d ion's spin.", "Without a U, the gap in r²SCAN+rVV10 of a compound with moments on an open d shell can be several times too narrow.", "The nearest spins form triangles, whose three spins can't all be opposed. So a non-collinear order, which this search leaves out, may be lower."], "caution": "Some of these results are doubtful; see the notes after them.", "structure": {"cell": {"a": 7.196, "c": 13.913}, "sites": [["Rb", "2b", 0, 0, 0], ["Na", "2c", "1/3", "2/3", 0.25], ["Tc", "2d", "2/3", "1/3", 0.25], ["Br", "12i", 0.0409, 0.3913, 0.6439]], "relaxed_in": "r²SCAN+rVV10", "starting_structure": "a calculated one from the Alexandria database"}, "values": {"magnetic_order": "antiferromagnetic", "kind_of_order_is_decided_in_this_method": true, "net_moment_μB_per_formula_unit": 0.0, "site_moments_μB": {"Tc": [2.21, -2.21], "Br": [0.03, -0.03]}, "list_of_orders": [{"order": "the ground state's order (spins opposed in 2/3 of the Tc–Tc pairs at 7.20 Å and 2/3 at 8.10 Å)", "energy_meV_per_magnetic_atom": -2.6}, {"order": "spins opposed in 2/3 of the Tc–Tc pairs at 7.20 Å and half at 8.10 Å", "energy_meV_per_magnetic_atom": -2.6}, {"order": "spins opposed in 2/3 of the Tc–Tc pairs at 7.20 Å and 1/3 at 8.10 Å", "energy_meV_per_magnetic_atom": -2.5}, {"order": "spins opposed in none of the Tc–Tc pairs at 7.20 Å and all at 8.10 Å", "energy_meV_per_magnetic_atom": -0.8}, {"order": "parallel spins", "energy_meV_per_magnetic_atom": 0}]}, "ground_state": {"method": "r²SCAN+rVV10", "program": "dft", "energy_above_hull_meV_per_atom": 64}, "notes_on_the_results": {"notes": ["By their coarse meshes of k-points, the list's energies can be several meV off.", "Spins are opposed in 2/3 of the Tc–Tc pairs at 7.20 Å and in 2/3 at 8.10 Å. The spins form alternating (110) layers, 3.6 Å apart. With its spins parallel, the net moment is 3.00 μB per formula unit, which counts the spin outside the spheres too.", "This is the lowest state found from seven collinear starts. The list's distances and energies, per Tc, are from rougher runs with fewer k-points, on the structure relaxed from parallel spins. With the full k-points, and relaxed only where that promised a gain, this state lies 2.6 meV per Tc below parallel spins. Relaxing this order promised next to no gain, so its structure is the one to which the parallel start relaxed. The list leaves out further states, from −0.4 up."]}}